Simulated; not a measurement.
{"material": "amorphous Hf₄₂Al₃₄Ta₂₄ oxide", "family": "optical oxide films and glasses", "design": {"base": "Hf", "second": "Ta", "second_percent": 24, "third": "Al", "third_percent": 34, "fourth": null, "fourth_percent": 0}, "nominal_atomic_percent": {"Al": 11.53, "Hf": 14.24, "O": 66.1, "Ta": 8.14}, "method": "One cell of this glass, which learned potentials quenched from the melt and DFT then relaxed. One cell's values scatter about the glass's. Springs kept the hot anions from pairing. So fast a quench leaves more disorder than a real glass has, and the composition may really crystallise or unmix. VASP then calculated the cells in r²SCAN+rVV10 at one k-point, without spin. A cell counts as relaxed if no force is over 0.15 eV/Å. A learned potential proposes how the ions follow a strain or a field, and directions in which it slides are pinned. That can leave one cell's modulus a fifth too high. The moduli are Voigt's averages, an upper bound. Neighbours are counted within 1.32 times the cation's usual distance to its three nearest anions, and their means are over the cations. The mean bond length averages each kind of bond's median. The formation energy is from the elements' crystals and molecules, whose runs had their own cutoff and k-meshes, with no correction. The electrons' responses are plain r²SCAN's. The spectrum is of independent electrons on a finer mesh, with the empty bands raised by HSE06's shift. Tauc's line is fitted where α is 30,000 to 200,000 per cm, and no gap is given where it ends well below the cells' lowest transitions. The index is at 633 nm, from ε∞ in a finite field, with that spectrum's dispersion.", "check_against_measurements": {"summary": "Against measurements on dense films and bulk glasses of oxides and oxynitrides, this method's mean error, and its root-mean-square error in a change, were: density 1% low and 5% (45 cases); Young's modulus 18% low and 21% (29 cases); index 1% high and 3% (34 cases); dielectric constant κ 3% low and 37% (76 cases); Tauc gap 13% low and 23% (31 cases, and 1 with no value). Over amorphous materials of all sorts, they were 1% high and 2% for 50 bond lengths, and 1% high and 13% for 53 coordination numbers. No formation energy or thermal conductivity was compared.", "properties": {"density": {"bar": "met", "least_change_taken_as_resolved": "12%"}, "Young's modulus": {"bar": "missed, with an error in a change of 21% (23% among films), against a bar of 11% and 64% for predicting no change", "least_change_taken_as_resolved": "26%"}, "refractive index": {"bar": "missed, with an error in a change of 4.1% among films, against a bar of 3.5% and 19% for predicting no change", "least_change_taken_as_resolved": "7%"}, "dielectric constant κ": {"bar": "missed, with an error in a change of 37% (45% among films), against a bar of 15% and 90% for predicting no change", "least_change_taken_as_resolved": "57%"}, "Tauc gap": {"bar": "missed, with an error in a change of 23%, against a bar of 9% and 39% for predicting no change", "least_change_taken_as_resolved": "26%"}, "mean bond length": {"bar": "missed, with an error in a change of 2.7% among films, against a bar of 2% and 22% for predicting no change", "least_change_taken_as_resolved": "4%"}, "mean coordination number": {"bar": "missed, with an error in a change of 13% (15% among films), against a bar of 10% and 69% for predicting no change", "least_change_taken_as_resolved": "17%"}}}, "atoms_in_the_cell": {"Al": 12, "Hf": 15, "O": 68, "Ta": 8}, "density_g_per_cm3": 7.469, "youngs_modulus_gpa": 138.046, "mean_coordination": 5.657, "mean_bond_length_angstrom": 1.998, "formation_energy_ev_per_atom": -3.384, "static_dielectric_constant": 15.4, "refractive_index": 1.996, "tauc_gap_ev": 4.986, "bulk_modulus_gpa": 118.184, "shear_modulus_gpa": 52.878, "electronic_dielectric_constant": 3.868, "hse06_gap_between_levels_at_gamma_ev": 4.842, "failures": [], "structure_from_the_learned_potential": {"cubic_cell_side_angstrom": 10.737, "positions_angstrom": {"Al": [[5.733, 0.154, 9.966], [5.69, 7.946, 9.282], [4.776, 5.3, 2.314], [1.306, 6.516, 6.175], [8.773, 1.568, 9.777], [5.412, 8.074, 4.051], [2.761, 7.902, 2.675], [2.203, 5.304, 1.083], [5.14, 10.171, 7.115], [6.833, 1.288, 7.822], [7.006, 7.227, 1.522], [6.547, 3.384, 3.459]], "Hf": [[4.095, 6.837, 7.018], [2.314, 9.473, 5.193], [9.689, 5.64, 3.59], [1.076, 0.426, 9.396], [7.08, 0.117, 4.533], [2.874, 1.462, 6.85], [10.373, 6.593, 0.553], [10.063, 8.602, 4.018], [6.214, 4.518, 7.954], [1.238, 10.706, 1.891], [7.253, 7.186, 6.163], [0.741, 3.78, 8.086], [0.191, 3.052, 0.756], [0.842, 2.527, 4.409], [8.529, 3.458, 5.737]], "O": [[10.391, 4.151, 4.742], [7.123, 2.883, 7.251], [0.322, 9.391, 5.716], [1.61, 6.823, 0.215], [6.692, 8.817, 5.012], [2.564, 9.97, 8.82], [8.389, 5.993, 1.563], [0.967, 5.656, 7.652], [5.077, 0.708, 8.327], [10.078, 10.023, 2.385], [6.95, 9.502, 9.246], [0.573, 4.809, 1.889], [5.713, 6.889, 2.686], [6.532, 0.231, 6.437], [6.35, 4.284, 1.731], [1.597, 1.483, 0.429], [3.718, 7.2, 9.153], [9.746, 3.608, 7.373], [3.722, 4.238, 1.092], [9.324, 7.878, 10.208], [4.453, 4.804, 7.011], [3.675, 8.38, 4.096], [8.9, 10.095, 5.035], [9.876, 1.713, 5.506], [2.476, 2.145, 8.801], [7.843, 8.634, 2.174], [9.12, 10.707, 10.537], [2.784, 5.77, 5.535], [10.451, 2.182, 9.562], [5.064, 4.43, 3.914], [1.837, 3.238, 6.379], [10.357, 7.271, 2.412], [0.338, 1.903, 2.531], [5.349, 6.846, 5.433], [1.423, 9.011, 3.319], [7.993, 0.797, 2.816], [2.358, 7.956, 6.572], [1.792, 0.818, 5.047], [3.747, 10.466, 6.15], [7.148, 2.244, 4.744], [9.807, 4.762, 10.589], [8.64, 0.576, 7.891], [4.77, 3.612, 9.306], [8.603, 7.088, 4.523], [6.403, 10.646, 0.902], [10.503, 9.82, 8.391], [6.328, 7.17, 10.715], [3.038, 0.518, 2.603], [2.483, 3.503, 3.855], [8.53, 8.202, 7.382], [3.126, 6.206, 2.369], [4.684, 9.347, 10.079], [0.859, 0.963, 7.365], [5.486, 2.039, 2.796], [8.096, 4.325, 3.741], [4.413, 1.287, 0.198], [7.035, 1.501, 9.594], [5.54, 10.04, 3.33], [0.3, 6.847, 4.801], [7.548, 5.173, 6.353], [5.184, 8.545, 7.529], [8.773, 2.608, 0.694], [4.287, 2.452, 5.908], [6.186, 6.547, 8.059], [1.133, 9.683, 0.134], [7.25, 4.514, 9.692], [3.237, 8.857, 1.311], [1.729, 4.034, 10.372]], "Ta": [[3.517, 2.902, 10.348], [2.912, 8.628, 10.158], [10.044, 0.134, 6.544], [8.799, 9.138, 8.95], [7.91, 4.337, 0.586], [4.827, 0.542, 2.08], [8.291, 10.313, 1.53], [3.651, 4.091, 5.199]]}}, "structure_relaxed_by_dft": {"cubic_cell_side_angstrom": 10.717, "positions_angstrom": {"Al": [[5.715, 0.154, 9.952], [5.669, 7.919, 9.265], [4.769, 5.293, 2.314], [1.289, 6.507, 6.17], [8.757, 1.574, 9.75], [5.399, 8.061, 4.048], [2.753, 7.902, 2.662], [2.206, 5.299, 1.081], [5.145, 10.136, 7.09], [6.821, 1.282, 7.816], [7.003, 7.216, 1.531], [6.529, 3.371, 3.445]], "Hf": [[4.067, 6.811, 7.009], [2.307, 9.452, 5.174], [9.678, 5.632, 3.576], [1.063, 0.429, 9.378], [7.043, 0.124, 4.513], [2.888, 1.44, 6.838], [10.356, 6.582, 0.552], [10.019, 8.589, 4.006], [6.211, 4.505, 7.923], [1.222, 10.701, 1.899], [7.233, 7.171, 6.154], [0.751, 3.753, 8.074], [0.189, 3.05, 0.765], [0.844, 2.527, 4.416], [8.515, 3.456, 5.717]], "O": [[10.38, 4.15, 4.737], [7.134, 2.869, 7.246], [0.318, 9.38, 5.692], [1.626, 6.839, 0.218], [6.674, 8.805, 5.02], [2.565, 9.964, 8.803], [8.378, 5.987, 1.549], [1.0, 5.639, 7.656], [5.062, 0.699, 8.304], [10.051, 10.018, 2.389], [6.934, 9.493, 9.227], [0.573, 4.821, 1.882], [5.708, 6.873, 2.688], [6.538, 0.23, 6.43], [6.328, 4.268, 1.726], [1.599, 1.489, 0.427], [3.717, 7.177, 9.138], [9.737, 3.618, 7.355], [3.717, 4.23, 1.093], [9.301, 7.875, 10.201], [4.439, 4.778, 6.996], [3.661, 8.358, 4.089], [8.866, 10.09, 5.024], [9.852, 1.714, 5.496], [2.463, 2.152, 8.779], [7.834, 8.625, 2.194], [9.123, 10.697, 10.51], [2.759, 5.752, 5.525], [10.438, 2.188, 9.544], [5.055, 4.417, 3.906], [1.849, 3.223, 6.355], [10.333, 7.273, 2.401], [0.337, 1.902, 2.531], [5.328, 6.828, 5.429], [1.409, 8.994, 3.296], [7.977, 0.811, 2.808], [2.351, 7.944, 6.559], [1.786, 0.813, 5.051], [3.753, 10.428, 6.127], [7.125, 2.248, 4.743], [9.789, 4.746, 10.572], [8.63, 0.571, 7.904], [4.765, 3.596, 9.281], [8.578, 7.078, 4.51], [6.384, 10.61, 0.907], [10.499, 9.793, 8.358], [6.323, 7.159, 10.702], [3.009, 0.519, 2.64], [2.479, 3.492, 3.821], [8.527, 8.198, 7.355], [3.126, 6.208, 2.357], [4.676, 9.327, 10.054], [0.853, 0.985, 7.356], [5.482, 2.002, 2.798], [8.09, 4.309, 3.708], [4.39, 1.27, 0.199], [7.014, 1.497, 9.59], [5.52, 9.989, 3.322], [0.291, 6.845, 4.792], [7.515, 5.155, 6.319], [5.178, 8.514, 7.515], [8.761, 2.588, 0.695], [4.29, 2.429, 5.883], [6.191, 6.526, 8.047], [1.135, 9.663, 0.139], [7.24, 4.492, 9.664], [3.258, 8.889, 1.322], [1.73, 4.037, 10.359]], "Ta": [[3.503, 2.895, 10.329], [2.9, 8.615, 10.146], [10.026, 0.129, 6.524], [8.783, 9.134, 8.928], [7.897, 4.319, 0.584], [4.789, 0.513, 2.078], [8.273, 10.301, 1.52], [3.632, 4.073, 5.19]]}}, "run_times": ["melt and quench on the learned potential PET-MAD-S 1.6 (with VASP's single points, to correct its pressure), 6 runs (100 to 103 atoms): 6,403 to 7,068 s each on 4 vCPUs (AMD EPYC).", "r²SCAN+rVV10 relaxation in VASP, 6 runs (100 to 103 atoms): 319 to 716 s each on 16 vCPUs (AMD EPYC, Intel Xeon).", "r²SCAN response to a field in VASP, 4 runs (100 to 103 atoms): 812 to 1,871 s each on 16 vCPUs (AMD EPYC, Intel Xeon).", "r²SCAN+rVV10 force constants in VASP, 4 runs (100 to 103 atoms): 735 to 904 s each on 16 vCPUs (AMD EPYC).", "r²SCAN+rVV10 elastic constants in VASP, 5 runs (100 to 103 atoms): 893 to 1,681 s each on 16 vCPUs (AMD EPYC).", "HSE06 levels in VASP, 4 runs (100 to 103 atoms): 179 to 227 s each on 16 vCPUs (AMD EPYC, Intel Xeon).", "r²SCAN optical spectrum in VASP, 4 runs (100 to 103 atoms): 472 to 855 s each on 16 vCPUs (AMD EPYC, Intel Xeon).", "r²SCAN+rVV10 elastic constants in VASP, with no result: 993 s on 16 vCPUs (AMD EPYC)."]}